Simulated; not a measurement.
{"formula": "LaMnGe2", "space_group": "P2_1/m", "property": "magnetic ground state among collinear orders", "method": {"name": "r²SCAN", "program": "dft", "known_error": "On metals of V to Ni other than oxides and halides in our tests, it told rightly whether a magnet has a net moment or is an antiferromagnet in 82 of 96, made strong magnets' net moments 14% too large on average, and gave moments to 13 of 22 that have no magnetic order. Its competing phases and elements may have used any of our builds. Put on one zero, their energies agreed within 0.13 meV per atom in nine of ten, but about one magnetic run in fifty ended in another state."}, "notes": ["The moments are spins alone, and a site's is that within a sphere whose radius is about 0.4 of its atom's shortest bond.", "A label such as Ge1 counts that element's sites, in the structure's order.", "Plain r²SCAN's moments in the antiferromagnetic metals that we tested were about right where the measured ones are large, but 1 to 2 μB too high where those are about 2 μB or less. Plain r²SCAN also gives moments, small or large, to many metals that have no magnetic order."], "caution": "Some of these results are doubtful; see the notes after them.", "structure": {"cell": {"a": 4.57, "b": 4.424, "c": 8.746, "beta": 104.34}, "sites": [["La", "2e", 0.0999, 0.25, 0.2091], ["Mn", "2e", 0.3422, 0.25, 0.6284], ["Ge", "2e", 0.465, 0.25, 0.9217], ["Ge", "2e", 0.7795, 0.25, 0.5065]], "relaxed_in": "r²SCAN", "starting_structure": "a calculated one from the Alexandria database"}, "values": {"magnetic_order": "antiferromagnetic", "kind_of_order_is_decided_in_this_method": true, "net_moment_μB_per_formula_unit": 0.0, "site_moments_μB": {"Mn": [3.49, -3.49], "Ge1": [0.05, -0.05], "Ge2": [0.05, -0.05]}, "list_of_orders": [{"order": "spins opposed in none of the Mn–Mn pairs at 3.80 Å, none at 4.47 Å, none at 4.60 Å and all at 6.72 Å", "energy_meV_per_magnetic_atom": -38}, {"order": "the ground state's order (spins opposed in half of the Mn–Mn pairs at 3.80 Å, none at 4.47 Å, all at 4.60 Å and all at 6.72 Å)", "energy_meV_per_magnetic_atom": -32}, {"order": "spins opposed in half of the Mn–Mn pairs at 3.80 Å, all at 4.47 Å, none at 4.60 Å and half at 6.72 Å", "energy_meV_per_magnetic_atom": -24}, {"order": "spins opposed in half of the Mn–Mn pairs at 3.80 Å, all at 4.47 Å, all at 4.60 Å and half at 6.72 Å", "energy_meV_per_magnetic_atom": -17.8}, {"order": "parallel spins", "energy_meV_per_magnetic_atom": 0}, {"order": "spins opposed in all of the Mn–Mn pairs at 3.80 Å, none at 4.47 Å, none at 4.60 Å and all at 6.72 Å", "energy_meV_per_magnetic_atom": 23}]}, "ground_state": {"method": "r²SCAN", "program": "dft", "energy_above_hull_meV_per_atom": 66}, "notes_on_the_results": {"notes": ["By their coarse meshes of k-points, the list's energies can be several meV off.", "The crystal's relaxation began in space group Cmcm with 8 atoms in the primitive cell, and didn't keep that symmetry.", "Another structure of this formula, one from Alexandria in space group Pnma, lies 18 meV per atom below the crystal.", "Spins are parallel out to 3.69 Å, and opposed in all of the Mn–Mn pairs at 4.03 Å and in none at 4.42 Å. The spins form alternating (101) layers, 3.6 Å apart.", "This is the lowest state found from eight collinear starts. The list's distances and energies, per Mn, are from rougher runs with fewer k-points, on the structure relaxed from parallel spins. With the two compared states relaxed and with the full k-points, this state lies 57 meV per Mn below parallel spins. The order that is lowest in the list ends 17.9 meV per Mn above this one. The list leaves out further states, from −6.9 up.", "By our own fit to the orders' energies, the couplings compete. So a non-collinear order, which this search leaves out, may be lower."]}}